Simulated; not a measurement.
{"formula": "SrZrAs2", "space_group": "R3m", "property": "relaxed structure and formation energy", "method": {"name": "r²SCAN+rVV10", "program": "dft"}, "notes": ["A learned potential took the relaxation's first steps, and DFT finished it. No distortion of lower symmetry was looked for, except any that an order of spins or orbitals brings, so the crystal may be unstable against one.", "The hull is built from a list of measured and predicted phases of these elements, in the same method. Most of those were relaxed by a learned potential and then loosely by DFT, which in a few left the potential's cell as it was.", "In our tests the cohesive energies of 22 transition metals missed by 0.4 eV per atom on average, and a compound carries its elements' errors in proportion.", "The states at the Fermi level are averaged over about 0.1 eV.", "A label such as As1 counts that element's sites, in the structure's order."], "values": {"formation_energy_eV_per_atom": -1.312, "energy_above_hull_meV_per_atom": 81, "cohesive_energy_eV_per_atom": 4.82, "band_gap_eV": 0.0, "states_at_fermi_level_per_eV_per_atom": 0.15, "unenhanced_sommerfeld_coefficient_mJ_per_K2_per_mol_of_atoms": 0.35, "density_g_per_cm3": 5.45, "volume_Å3_per_atom": 25.03, "magnetic_order": "none", "dimensions_of_bonding": 3, "is_polar": true, "nearest_neighbours_Å": {"Zr–As": 2.75, "Sr–As": 3.07}, "neighbours": {"Sr": "6 As (3 at 3.07 and 3 at 3.16 Å) [SrAs₆ trigonal prism]", "Zr": "6 As (3 at 2.75 and 3 at 2.79 Å) [ZrAs₆ octahedron]", "As1": "3 Zr at 2.75 Å and 3 Sr at 3.07 Å", "As2": "3 Zr at 2.79 Å and 3 Sr at 3.16 Å"}, "shortest_distances_of_other_pairs_Å": {"Sr–Zr": 3.71, "Sr–Sr": 4.0, "Zr–Zr": 4.0}, "lowest_mixture_of_other_formulas": [{"formula": "SrAs", "space_group": "P-62m", "share_of_atoms": 0.5, "formation_energy_eV_per_atom": -1.297, "structure_is_from": "the Materials Project"}, {"formula": "ZrAs", "space_group": "P6_3/mmc", "share_of_atoms": 0.5, "formation_energy_eV_per_atom": -1.352, "structure_is_from": "the Materials Project"}], "energy_above_that_mixture_meV_per_atom": 13}, "structure": {"cell": {"a": 3.996, "c": 21.725}, "sites": [["Sr", "3a", 0, 0, 0], ["Zr", "3a", 0, 0, 0.171], ["As", "3a", 0, 0, 0.5732], ["As", "3a", 0, 0, 0.7658]], "relaxed_in": "r²SCAN+rVV10", "before_relaxation": {"source": "a calculated one from the Alexandria database", "space_group": "R3m", "cell": {"a": 4.02, "c": 21.85}, "sites": [["Sr", "3a", 0, 0, 0], ["Zr", "3a", 0, 0, 0.1713], ["As", "3a", 0, 0, 0.5734], ["As", "3a", 0, 0, 0.7659]]}}, "notes_on_the_results": {"notes": ["Through its 6 As, Sr shares a face with 1 Zr, edges with 6 Sr and 3 Zr, and corners with 9 Zr. Through its 6 As, Zr shares a face with 1 Sr, edges with 3 Sr and 6 Zr, and corners with 9 Sr.", "The formation energy is relative to fcc Sr (ferromagnetic in r²SCAN+rVV10, unlike the real metal; the moments lower that metal by about 8 meV per Sr atom), ω-Zr (lower in r²SCAN+rVV10 than its usual form) and grey As.", "The crystal lies 81 meV per atom above another structure of this formula, one from Alexandria in space group R-3m. That structure has a formation energy of −1.393 eV per atom and 24.8 Å³ per atom, and is listed with 4 atoms in its primitive cell. On its own mesh of k-points, that structure's gap is zero in r²SCAN+rVV10.", "No moments survive from a start with parallel spins.", "It has no gap, as the valence and conduction bands overlap, by at least 0.46 eV."], "on_the_method": {"known_error": "On compounds with a large volume per atom in our tests, it missed measured formation enthalpies by 0.06 eV per atom and volumes by 1.7% on average. Its competing phases and elements may have used any of our builds. Put on one zero, their energies agreed within 0.13 meV per atom in nine of ten, but about one magnetic run in fifty ended in another state."}}, "run_times": {"relaxation_and_ground_state": ["The learned potential PET-MAD, first guess at the structure, which DFT may not use (4 atoms): 16 s on 4 vCPUs (AMD EPYC).", "r²SCAN+rVV10 single point, 3 runs (4 atoms): from 7 s (392 k-points, light settings) to 11 s (392 k-points, spin-polarised, light settings) on 4 vCPUs (Intel Xeon), summing to 27 s.", "r²SCAN+rVV10 relaxation (4 atoms, 400 k-points, 5 steps): 14 s on 4 vCPUs (Intel Xeon).", "r²SCAN+rVV10 relaxation (4 atoms, 2,646 k-points, 4 steps): 22 s on 16 vCPUs (Intel Xeon).", "r²SCAN+rVV10 single point with band energies, 2 runs (4 atoms, 500 k-points): 12 s (bands at 15 k-points) and 22 s (bands at 276 k-points) on 4 vCPUs (Intel Xeon).", "r²SCAN+rVV10 single point with band energies (4 atoms, 500 k-points, bands at 836 k-points): 13 s on 16 vCPUs (Intel Xeon).", "Together these used 15 vCPU-minutes."]}}